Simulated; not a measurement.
{"formula": "CaAgGa3", "space_group": "Cmcm", "property": "orbital make-up of the electronic states", "method": {"name": "r²SCAN, with Löwdin's projections of the states", "program": "our DFT code", "known_error": "In our tests on 61 crystals, our DFT code and VASP agreed within 0.05 eV on a centre and 1 point on a share nine times in ten, but another choice of orbitals often changes a share by 10 to 60% of itself, and typically moves a centre by 0.1 eV, or by 0.3 for an early metal's d and 0.7 for a metal's p."}, "notes": ["Our DFT code projects the states on free atoms' orbitals, made orthogonal by Löwdin's method, and our own script averages over energy, so counts and shares are approximate.", "A shell's centre is the mean energy of the middle 80% of its filled states, over all its element's atoms, and its marks are the means around their 10% and 90% points. Its count includes its share of the bonds, so a formally empty shell has one too.", "Energies are from the Fermi level, and states are counted down to −12 eV, or −17 for Ga 4s and Ga 4p. A shell may have gaps between its marks, so its centre is a mean and needn't be a level. Weight in a distant band can pull a mark far out, and the centre too.", "Densities of states are of both spins, and are converged to about 5%, except beside narrow peaks and in dips. Those at the Fermi level are averaged over about 0.1 eV, so beside a steep edge they take in its tail.", "The rest of the states lies in shells that aren't named, such as most elements' outer s, or in no orbital, as between the atoms. Most metals' empty p shells aren't projected on, so their neighbours' counts and shares take in part of that weight.", "The empty d shell of Ca is projected on for the shares, and not for the counts.", "The d shell of Ca is wide enough to take in part of the neighbours' states, so its weight at the Fermi level can be too high."], "caution": "The crystal's structure or ground state is in some doubt; see the notes after the results.", "values": {"filled_shells": {"Ag 4d": {"electrons_per_atom": 9.7, "centre_eV": -5.55, "lower_mark_eV": -6.3, "upper_mark_eV": -4.5}, "Ga 4s": {"electrons_per_atom": 1.2, "centre_eV": -6.32, "lower_mark_eV": -10.0, "upper_mark_eV": -1.8}, "Ga 4p": {"electrons_per_atom": 2.4, "centre_eV": -3.23, "lower_mark_eV": -7.9, "upper_mark_eV": -0.6}}, "states_at_the_fermi_level_per_eV_per_atom": 0.32, "mean_states_per_eV_per_atom_in_ranges_from_the_fermi_level": {"−1.5 to 0 eV": 0.39, "−0.3 to 0 eV": 0.31, "0 to 0.3 eV": 0.31, "0 to 1.5 eV": 0.26}, "shares_at_the_fermi_level_percent": {"Ga 4p": 60, "Ca 3d": 18, "Ga 4s": 10, "Ag 4d": 3, "the rest": 8}, "states_at_the_fermi_level_per_eV_per_atom_of_its_element": {"Ca 3d": 0.29, "Ag 4d": 0.054, "Ga 4s": 0.053, "Ga 4p": 0.32}}, "structure": {"cell": {"a": 6.015, "b": 11.307, "c": 5.896}, "sites": [["Ca", "4c", 0, 0.2503, 0.25], ["Ag", "4c", 0, 0.6351, 0.25], ["Ga", "4c", 0, 0.8592, 0.25], ["Ga", "8e", 0.2395, 0, 0]], "relaxed_in": "r²SCAN", "starting_structure": "a calculated one from the Alexandria database"}, "ground_state": {"method": "r²SCAN", "program": "our DFT code", "energy_above_hull_meV_per_atom": 26, "magnetic_order": "none"}, "notes_on_the_results": {"notes": ["Within 1.5 eV of the Fermi level the density of states, per eV and atom and averaged over about 0.1 eV, is highest (0.47) at −0.95 eV. Within 1.5 eV of the Fermi level it is lowest (0.20) at +0.80 eV.", "The remaining notes are on the crystal's structure and ground state.", "Another structure of this formula, one built by analogy with a form of EuAgGa₃, in space group I-4m2, lies 22 meV per atom below the crystal."]}, "run_times": {"this_property": ["Our DFT code, r²SCAN single point with density of states, 2 runs (10 atoms, 294 k-points, 1,859-point k-mesh for the density of states): 29 to 30 s each on 16 vCPUs (AMD EPYC).", "Of these, the runs added for the analysis of the shells (methods run: r²SCAN) used 8.0 vCPU-minutes.", "Of these, the runs added for the analysis of the Fermi level (methods run: r²SCAN) used 7.7 vCPU-minutes.", "A calculation may also rest on runs that weren't added for it."]}}